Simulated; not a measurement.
{"material": "amorphous SiO₂/largely crystalline HfO₂ with an oxide layer of 75% Ac and 25% Ga", "family": "dipole layers between amorphous silica and largely crystalline hafnia", "design": {"dopant": "Ac", "codopant": "Ga", "share": 25}, "added_cations_1e14_per_cm2": {"Ac": 5.44, "Ga": 1.81}, "method": "Learned potentials made this structure. NEP89 quenched the two films, and PET-MAD relaxed them, and then, with every mass set to 25 u, melted the middle of the stack at 5000 K, held it at 3200 K for 4.5 ps, cooled it to 1400 K in 9 ps and then to 100 K, and relaxed it. r²SCAN at 500 eV (PAW, Γ point, dipole correction) then relaxed it for up to 12 steps, towards 0.12 eV/Å. Atoms tagged 0 stayed where the potentials put them, and those tagged 2 moved as one body. The undoped stacks' and crystalline oxides' values were calculated beforehand in the DFT code, with the same PAW files. A threshold shift is the vacuum step of a blank, which is the same stack with a layer of HfO₂, less this stack's.", "check_against_measurements": "This method missed its check: for six elements, differences between mean shifts were 0.32 V off, where 0.25 was allowed and predicting no change gives 0.44. That supports a large change's direction, and not its size. The other quantities are unchecked. No measured shift was compared for Ac. No measured shift was compared for Ga.", "limits": "There is no silicon channel, gate metal or fixed charge, and the layer was put at the interface by hand. The potentials have no explicit long-range electrostatics. PET-MAD's energies favour large dipoles more than r²SCAN's do, so it probably exaggerates differences between layers. The slab's free faces can set its gap. The melt's height is fixed by an assumed volume for each oxide, which the added thickness mostly repeats.", "note": "This is one small glass. Its step scatters from glass to glass by 0.6 to 1.2 V, depending on the layer, so only the mean of many is a prediction. A state's shares are as the DFT code divides it among the atoms, and another division would give other shares.", "zero_of_the_shifts": "The blank only adds HfO₂ to HfO₂, which should shift nothing, yet its vacuum step lies 0.26 ± 0.05 V from that of the stack with no layer, for an unknown cause. So the zero of these shifts is unsure by about that much, and those from the blank were mostly more negative than the measured ones.", "threshold_shift_of_all_cells_V": {"mean": -0.491, "standard_error": 0.072, "cells": 126, "mean_from_the_stack_with_no_layer": -0.238}, "r2SCAN": {"vacuum_step_hafnia_less_silica_eV": -0.974, "slab_gap_eV": 3.848, "highest_filled_state_shares": {"O": 0.93, "Si": 0.01, "Hf": 0.01, "Ga": 0.0, "Ac": 0.05}, "lowest_empty_state_shares": {"O": 0.41, "Si": 0.0, "Hf": 0.59, "Ga": 0.0, "Ac": 0.0}, "threshold_shift_V": -0.408, "largest_force_left_eV_per_angstrom": 0.069, "dopants": {"Ac": {"effective_coordination_number": 5.7, "oxygen_bond_angstrom": 2.541, "share_of_its_oxygens_on_Si": 0.47, "share_of_its_oxygens_on_Hf": 0.53}, "Ga": {"effective_coordination_number": 4.38, "oxygen_bond_angstrom": 1.888, "share_of_its_oxygens_on_Si": 0.44, "share_of_its_oxygens_on_Hf": 0.56}}, "Si_O_Si_bridges": 43, "oxygens_on_one_Si": 10, "O_O_bonds": 0}, "structure_from_the_learned_potentials": {"cell_angstrom": [10.5, 10.5, 29.0], "elements": "O O O O O O O O Si O Si O O O Si O Si O O Si O Si O O Si Si Si O O O Si O O O Si O Si O O O Si O O O O O O O O Si Si Si Si O Si O O O O Si O O Si O Si O Si O O O Si Si Hf O O Hf Hf O O O O Hf O O O O O Hf O Hf O O O O Hf O O Hf O Hf O Hf O O O O O O Hf O O O O Hf Hf Hf O Hf O O Hf O O O Hf O Hf O O O Hf Hf O O Hf O Hf O O O Hf O Hf O O Ga Ga O O O Ac Ac O O O O O Ac O O O Ac Ac Ac", "tags": "00101010110110110010100000011110010101010110100010100010111100111010101121212222121221211112112121121212221122221211212211212212212211211112121111111111111111111111", "positions_angstrom": [[5.346, 7.885, 5.329], [6.791, 5.822, 5.73], [6.814, 0.596, 10.434], [0.037, 2.566, 6.545], [4.743, 6.511, 13.929], [3.437, 4.273, 7.964], [6.583, 4.645, 14.146], [1.665, 0.792, 5.577], [6.718, 1.25, 11.93], [8.924, 1.842, 9.772], [1.586, 2.216, 6.339], [7.763, 4.323, 10.092], [0.018, 8.008, 11.014], [2.336, 8.826, 7.076], [8.04, 0.537, 9.324], [1.587, 3.424, 9.646], [7.77, 0.373, 6.178], [4.191, 5.452, 5.706], [4.704, 4.333, 12.178], [1.474, 7.513, 7.552], [5.259, 1.831, 12.238], [8.383, 5.905, 5.999], [7.542, 0.557, 7.774], [5.347, 9.317, 7.526], [9.937, 8.491, 5.789], [5.214, 8.133, 8.64], [2.143, 9.734, 5.715], [10.021, 3.631, 11.4], [6.469, 7.809, 9.646], [3.253, 10.279, 11.438], [9.333, 9.096, 11.124], [5.153, 6.782, 7.725], [8.458, 3.424, 7.865], [2.616, 7.757, 11.589], [2.932, 2.97, 8.779], [3.986, 8.506, 9.572], [5.375, 6.476, 6.128], [8.684, 9.068, 14.539], [8.534, 5.994, 7.625], [7.147, 0.342, 13.182], [9.028, 3.075, 6.367], [7.765, 2.545, 12.034], [10.057, 5.036, 9.256], [8.937, 9.77, 5.879], [1.206, 5.627, 11.192], [9.098, 7.178, 5.253], [3.725, 9.862, 5.274], [1.899, 6.135, 6.772], [8.957, 9.742, 9.667], [8.52, 4.809, 8.735], [6.566, 7.699, 11.266], [2.922, 4.879, 6.533], [5.168, 9.394, 5.897], [10.449, 7.977, 7.244], [9.893, 8.052, 14.936], [0.84, 8.941, 5.01], [6.517, 6.242, 11.972], [9.836, 10.246, 12.152], [6.505, 0.48, 15.984], [0.562, 4.414, 10.345], [6.382, 10.398, 5.464], [2.355, 1.893, 7.726], [1.376, 7.182, 10.717], [3.964, 2.69, 10.034], [4.079, 2.882, 11.692], [8.192, 1.866, 5.67], [3.782, 8.838, 11.146], [2.261, 3.598, 5.742], [1.648, 7.225, 9.129], [8.988, 4.465, 5.515], [5.556, 5.431, 13.088], [8.606, 3.069, 10.764], [3.666, 2.408, 23.564], [1.288, 2.672, 18.073], [2.377, 4.161, 23.934], [5.254, 7.54, 18.244], [1.001, 4.16, 22.465], [10.378, 9.41, 22.168], [7.658, 5.903, 21.974], [7.653, 9.405, 21.973], [7.839, 3.101, 15.836], [3.663, 9.408, 23.565], [8.93, 4.272, 20.015], [5.132, 5.909, 22.167], [4.817, 7.658, 23.986], [9.249, 2.477, 18.336], [2.404, 9.408, 21.982], [6.763, 4.779, 16.304], [7.116, 6.741, 15.963], [10.251, 4.227, 18.34], [0.881, 8.687, 14.675], [7.622, 7.657, 23.926], [4.988, 3.9, 16.672], [3.568, 7.212, 19.319], [1.0, 7.661, 22.466], [6.39, 7.546, 20.328], [2.372, 0.658, 23.936], [2.863, 9.2, 19.823], [1.296, 7.795, 20.349], [3.668, 5.908, 23.562], [8.216, 0.299, 18.977], [6.252, 4.159, 22.46], [3.962, 1.936, 18.888], [10.063, 7.661, 23.99], [4.819, 4.158, 23.987], [2.374, 7.661, 23.938], [6.356, 0.88, 20.454], [1.019, 4.133, 20.27], [8.911, 9.408, 23.557], [2.408, 5.912, 21.981], [10.381, 2.41, 22.168], [5.127, 9.41, 22.17], [6.073, 5.652, 18.335], [8.913, 2.409, 23.558], [5.038, 3.588, 18.699], [7.957, 1.36, 16.965], [4.814, 0.659, 23.989], [2.301, 2.43, 19.771], [7.621, 0.661, 23.922], [10.061, 0.659, 23.986], [0.6, 1.962, 16.255], [7.978, 8.373, 11.686], [7.624, 4.161, 23.935], [8.863, 7.334, 19.212], [6.244, 0.66, 22.457], [7.655, 2.417, 21.974], [6.79, 9.565, 19.797], [10.384, 5.911, 22.173], [10.066, 4.157, 23.988], [1.561, 0.5, 20.184], [0.998, 0.66, 22.464], [8.913, 5.907, 23.56], [8.517, 5.261, 17.611], [3.472, 4.367, 19.665], [6.247, 7.66, 22.456], [4.81, 9.421, 19.235], [2.141, 5.891, 19.863], [6.978, 8.602, 17.903], [2.001, 9.145, 18.041], [2.406, 2.406, 21.982], [7.654, 5.814, 19.822], [5.129, 2.41, 22.169], [7.85, 2.412, 19.866], [6.7, 2.474, 18.217], [9.996, 1.628, 14.304], [8.32, 7.21, 17.326], [8.94, 0.216, 13.731], [4.048, 10.158, 14.387], [0.029, 3.87, 16.112], [6.393, 3.993, 20.3], [9.269, 4.199, 14.093], [2.092, 7.379, 16.346], [2.838, 2.46, 12.598], [1.15, 5.822, 18.115], [9.819, 0.462, 16.743], [2.28, 1.573, 15.396], [4.377, 7.777, 16.535], [10.222, 9.438, 18.77], [9.798, 6.53, 14.417], [9.877, 7.958, 16.634], [5.268, 8.54, 11.862], [1.891, 0.236, 13.276], [5.858, 8.642, 14.674], [4.691, 1.797, 15.03]]}, "structure_after_r2SCAN": {"cell_angstrom": [10.5, 10.5, 29.0], "elements": "O O O O O O O O Si O Si O O O Si O Si O O Si O Si O O Si Si Si O O O Si O O O Si O Si O O O Si O O O O O O O O Si Si Si Si O Si O O O O Si O O Si O Si O Si O O O Si Si Hf O O Hf Hf O O O O Hf O O O O O Hf O Hf O O O O Hf O O Hf O Hf O Hf O O O O O O Hf O O O O Hf Hf Hf O Hf O O Hf O O O Hf O Hf O O O Hf Hf O O Hf O Hf O O O Hf O Hf O O Ga Ga O O O Ac Ac O O O O O Ac O O O Ac Ac Ac", "tags": "00101010110110110010100000011110010101010110100010100010111100111010101121212222121221211112112121121212221122221211212211212212212211211112121111111111111111111111", "positions_angstrom": [[5.346, 7.885, 5.329], [6.791, 5.822, 5.73], [6.696, 0.639, 10.369], [0.037, 2.566, 6.545], [4.321, 6.489, 13.746], [3.437, 4.273, 7.964], [6.104, 4.54, 14.042], [1.665, 0.792, 5.577], [6.568, 1.278, 11.873], [8.9, 1.783, 9.769], [1.586, 2.216, 6.339], [7.745, 4.311, 10.071], [-0.12, 7.921, 10.918], [2.336, 8.826, 7.076], [7.968, 0.508, 9.334], [1.584, 3.432, 9.646], [7.77, 0.373, 6.178], [4.191, 5.452, 5.706], [4.402, 4.377, 11.961], [1.474, 7.513, 7.552], [5.144, 1.908, 12.194], [8.383, 5.905, 5.999], [7.542, 0.557, 7.774], [5.347, 9.317, 7.526], [9.937, 8.491, 5.789], [5.214, 8.133, 8.64], [2.143, 9.734, 5.715], [9.977, 3.59, 11.37], [6.436, 7.804, 9.65], [3.144, 10.355, 11.231], [9.179, 8.98, 11.092], [5.153, 6.782, 7.725], [8.458, 3.424, 7.865], [2.47, 7.874, 11.561], [2.932, 2.97, 8.779], [3.937, 8.441, 9.524], [5.375, 6.476, 6.128], [8.251, 8.963, 14.43], [8.534, 5.994, 7.625], [6.926, 0.321, 13.09], [9.028, 3.075, 6.367], [7.664, 2.539, 11.966], [10.053, 5.026, 9.251], [8.937, 9.77, 5.879], [1.186, 5.624, 11.182], [9.098, 7.178, 5.253], [3.725, 9.862, 5.274], [1.899, 6.135, 6.772], [8.802, 9.659, 9.651], [8.52, 4.809, 8.735], [6.418, 7.666, 11.272], [2.922, 4.879, 6.533], [5.168, 9.394, 5.897], [10.449, 7.977, 7.244], [9.457, 7.96, 14.838], [0.84, 8.941, 5.01], [6.27, 6.211, 11.946], [9.64, 10.134, 12.12], [5.988, 0.337, 15.91], [0.54, 4.397, 10.36], [6.382, 10.398, 5.464], [2.355, 1.893, 7.726], [1.295, 7.177, 10.696], [3.943, 2.603, 9.977], [3.915, 2.853, 11.622], [8.192, 1.866, 5.67], [3.677, 8.9, 11.063], [2.261, 3.598, 5.742], [1.622, 7.208, 9.116], [8.988, 4.465, 5.515], [5.185, 5.42, 12.969], [8.57, 3.03, 10.728], [3.038, 2.282, 23.421], [0.71, 2.503, 17.947], [1.748, 4.036, 23.791], [4.684, 7.412, 18.104], [0.372, 4.034, 22.322], [9.75, 9.285, 22.025], [7.03, 5.778, 21.831], [7.024, 9.28, 21.83], [7.274, 2.959, 15.698], [3.034, 9.282, 23.422], [8.31, 4.147, 19.89], [4.503, 5.784, 22.024], [4.188, 7.533, 23.842], [8.674, 2.317, 18.278], [1.776, 9.283, 21.839], [6.226, 4.657, 16.187], [6.653, 6.594, 15.804], [9.674, 4.059, 18.192], [0.423, 8.644, 14.602], [6.994, 7.531, 23.783], [4.399, 3.851, 16.545], [2.921, 7.072, 19.059], [0.371, 7.536, 22.323], [5.779, 7.425, 20.202], [1.743, 0.533, 23.793], [2.254, 9.068, 19.652], [0.697, 7.668, 20.214], [3.04, 5.782, 23.419], [7.593, 0.187, 18.843], [5.623, 4.034, 22.316], [3.388, 1.82, 18.782], [9.435, 7.535, 23.846], [4.19, 4.033, 23.844], [1.746, 7.536, 23.795], [5.733, 0.757, 20.316], [0.409, 4.002, 20.138], [8.283, 9.282, 23.414], [1.78, 5.786, 21.838], [9.752, 2.285, 22.025], [4.499, 9.285, 22.026], [5.523, 5.538, 18.197], [8.284, 2.284, 23.415], [4.437, 3.484, 18.557], [7.416, 1.262, 16.842], [4.186, 0.534, 23.846], [1.715, 2.308, 19.628], [6.993, 0.536, 23.779], [9.433, 0.534, 23.843], [0.136, 1.809, 16.067], [7.869, 8.233, 11.693], [6.996, 4.036, 23.792], [8.281, 7.18, 19.08], [5.616, 0.535, 22.314], [7.026, 2.292, 21.831], [6.17, 9.447, 19.636], [9.755, 5.786, 22.03], [9.437, 4.032, 23.845], [0.954, 0.379, 20.06], [0.369, 0.534, 22.321], [8.284, 5.782, 23.417], [7.966, 5.101, 17.467], [2.863, 4.254, 19.519], [5.618, 7.534, 22.313], [4.209, 9.276, 19.084], [1.521, 5.767, 19.703], [6.418, 8.457, 17.768], [1.422, 9.075, 17.897], [1.778, 2.281, 21.839], [7.068, 5.694, 19.688], [4.5, 2.285, 22.026], [7.233, 2.293, 19.728], [6.123, 2.418, 18.062], [9.646, 1.558, 14.171], [7.802, 7.052, 17.193], [8.669, 0.087, 13.668], [3.677, 10.118, 14.171], [-0.504, 3.705, 16.031], [5.757, 3.879, 20.178], [8.79, 4.13, 14.01], [1.584, 7.207, 16.217], [2.688, 2.415, 12.535], [0.545, 5.662, 17.978], [9.267, 0.376, 16.578], [1.839, 1.468, 15.252], [3.874, 7.643, 16.386], [9.63, 9.358, 18.602], [9.449, 6.441, 14.303], [9.36, 7.83, 16.526], [5.146, 8.575, 11.807], [1.613, 0.151, 13.075], [5.459, 8.61, 14.626], [4.257, 1.776, 14.886]]}, "run_times": ["melt and quench of 2 cells with the learned potential PET-MAD, 64 runs (164 atoms): 3,773 to 7,438 s each on 4 vCPUs (AMD EPYC).", "r²SCAN relaxation, 128 runs (164 atoms): 340 to 8,489 s each on 16 vCPUs (AMD EPYC, Intel Xeon).", "HSE06 single point, 4 runs (164 atoms): 819 to 1,460 s each on 16 vCPUs (AMD EPYC)."]}